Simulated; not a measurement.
{"formula": "AgCu2PSe4", "space_group": "I-42m", "property": "point defect", "of": {"defect": "N on Se's site"}, "method": {"name": "HSE06 supercell at one k-point, with the atoms held where r²SCAN left them after a search in PBEsol, and corrected for its size", "program": "VASP 6.6.1, with our DFT code for the band gap and the permittivities, our DFT code for the step to the valence-band top, and pydefect 0.10.1 for the correction", "known_error": "Only two deep acceptors' levels were checked, which were 0.06 and 0.13 eV deeper than measured. Any check of this hybrid's levels against measurement, here or in the notes, used r²SCAN's step from the supercell's highest filled level to the valence-band top. None was repeated with the hybrid's own step, which is used here. That step is calculated in our DFT code, and is taken to be the same in VASP."}, "notes": ["Only the nearest neighbours are listed, so longer bonds may be left out.", "The remaining notes are on the crystal's structure and ground state.", "r²SCAN puts Cu's and Ag's filled d levels too high, so such a compound's gap is typically 0.6 to 1.1 eV too narrow, and can close."], "caution": "Some of these results are doubtful; see the notes after them.", "values": {"host_band_gap_eV": 1.25, "stable_charges": [0, -1], "transition_levels": [{"charges": "0/-1", "above_valence_band_eV": null, "below_conduction_band_eV": null}]}, "structure": {"cell": {"a": 5.788, "c": 10.389}, "sites": [["Ag", "2a", 0, 0, 0], ["Cu", "4d", 0, 0.5, 0.25], ["P", "2b", 0, 0, 0.5], ["Se", "8i", 0.2214, 0.2214, 0.3693]], "relaxed_in": "r²SCAN", "starting_structure": "a calculated one from the Alexandria database"}, "ground_state": {"method": "r²SCAN", "program": "our DFT code", "energy_above_hull_meV_per_atom": 0, "magnetic_order": "none"}, "notes_on_the_results": {"notes": ["Charges from +1 to −1 were calculated, in a supercell of 48 atoms whose images lie 10.5 Å apart. There, at one mean-value k-point, away from Γ, VASP relaxed seven defect structures with PBEsol, and then, with r²SCAN, the best at each charge that the defect held. A relaxation stops, often at its first step in the second functional, once it is predicted to gain under 4 meV more in the first or 8 meV in the second, and that gain is counted. One that runs out of steps may have up to 50 meV left. The size correction (after Kumagai and Oba) uses a static permittivity of 12.1 to 12.3 by axis, from our DFT code's perturbation theory with r²SCAN. That functional gives this crystal a direct gap of only 0.53 eV, so the permittivity is a rough one, from a coarse k-mesh that avoids the points of high symmetry.", "VASP then ran HSE06 on three of the defect's structures and on the perfect cell, with the atoms held. Those are the states that were stable in r²SCAN or might become so, and the hybrid hasn't tested any other charge. The valence-band top is the perfect cell's highest level, moved by HSE06's own step from its k-point to the true top, and the gap of 1.3 eV is HSE06's by our DFT code. The step from the perfect cell's highest filled level to the valence-band top is 0.33 eV, by two HSE06 runs in our DFT code on r²SCAN's structures: the perfect supercell at its one k-point, and the crystal's own cell on a k-mesh. Having only one k-point shifts that level, usually downwards through the exact exchange, and counting the step from it cancels that error.", "A carrier that is widely spread in r²SCAN isn't shown to be localised in the hybrid. In so small a cell its exchange with itself and the size correction then make its level too deep, so that isn't settled. In our tests such acceptors came out 0.15 to 0.35 eV deeper than measured.", "As the Fermi level rises through the gap, the defect's charge goes from 0 to −1. (0/−1) isn't settled, and came out 0.11 eV above the valence-band top and 1.14 eV below the conduction-band bottom. No positive state was found to be stable in the gap (though the crossing (+1/0) lies only 0.30 eV inside the valence band).", "At a charge of −1, it has 1 P at 1.58 Å, 2 Cu at 1.97 Å and 1 Ag at 2.33 Å, where Se had 1 P at 2.26 Å, 2 Cu at 2.40 Å and 1 Ag at 2.65 Å, and lies 0.4 Å off the site. At a charge of 0, with one unpaired electron and 45% of the atoms' spin on two Cu and one N, it has 1 P at 1.58 Å, 2 Cu at 1.94 Å and 1 Ag at 2.41 Å, where Se had 1 P at 2.26 Å, 2 Cu at 2.40 Å and 1 Ag at 2.65 Å, and lies 0.4 Å off the site, and 2 Cu atoms have moved 0.8 Å towards the defect's site.", "At a charge of 0, HSE06 leaves a force of 0.7 eV/Å, net of any in the perfect cell, on an atom, so that state might gain up to some tenths of an eV by relaxing."]}, "run_times": {"this_property": ["Our DFT code, r²SCAN single point (8 atoms, 75 k-points): 7 s on 4 vCPUs (AMD EPYC).", "Our DFT code, HSE06 single point with band energies (8 atoms, 5×5×5 k-mesh, bands at 4 k-points): 80 s on 16 vCPUs (AMD EPYC).", "Our DFT code, r²SCAN single point with band energies (8 atoms, 5×5×5 k-mesh, bands at 4 k-points): 10 s on 4 vCPUs (AMD EPYC).", "Our DFT code, r²SCAN DFPT permittivity and Born charges with their ground state (8 atoms, 75 k-points): 11 min on 4 vCPUs (AMD EPYC).", "Our DFT code, r²SCAN DFPT Γ-point phonons with their ground state (8 atoms, 75 k-points): 11 min on 16 vCPUs (AMD EPYC).", "pydefect, finite-size charge corrections, 8 runs: 2 to 3 s each on 4 vCPUs, summing to 19 s.", "Our DFT code, HSE06 single point of the perfect supercell for the step to the valence-band top (48 atoms, 1 k-point): 25 s on 16 vCPUs (Intel Xeon).", "Our DFT code, HSE06 single point with band edges for the step to the valence-band top (8 atoms, 125 k-points): 30 s on 16 vCPUs (Intel Xeon).", "Its runs, timed or not, include those on the perfect crystal, and the semilocal search for the defect's structures."]}}